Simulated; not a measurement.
{"formula": "V2O5", "space_group": "Pmmn", "property": "point defect", "of": {"defect": "interstitial H"}, "method": {"name": "HSE06 supercell at one k-point, with the atoms held where r²SCAN+rVV10 left them after a search in PBEsol, and corrected for its size", "program": "VASP 6.6.1, with our DFT code for the band gap and the permittivities, and pydefect 0.10.1 for the correction", "known_error": "This sort of defect wasn't checked systematically, but donors' levels deeper than 0.1 eV were 0.3 eV from measured ones on average, and anion vacancies' 0.5 eV."}, "notes": ["Charges from +1 to −1 were calculated, in a supercell of 112 atoms whose images lie 11.0 Å apart. There, at one mean-value k-point, away from Γ, VASP relaxed eleven defect structures with PBEsol, and then, with r²SCAN+rVV10, the best at each charge that the defect held. A relaxation stops, often at its first step in the second functional, once it is predicted to gain under 4 meV more in the first or 8 meV in the second, and that gain is counted. One that runs out of steps may have up to 50 meV left. The size correction (after Kumagai and Oba) uses a static permittivity of 5 to 27 by axis.", "Only its likeliest places were calculated, so a lower one may have been missed. Only the nearest neighbours are listed, so longer bonds may be left out.", "In such a compound of V, HSE06's gap may be too wide as well as too narrow, and the levels' depths err with it.", "The remaining notes are on the crystal's structure and ground state.", "A real form can lie above another if it is made at high pressure or temperature. DFT can also misrank two forms, as r²SCAN puts rutile above anatase, and hcp Co above bcc.", "In our tests on thirteen oxides of pentavalent V, the gap in r²SCAN was from 13% narrower than the measured one to 30% wider, and more often wider."], "caution": "Some of these results are doubtful; see the notes after them.", "structure": {"origin_choice": 2, "cell": {"a": 3.535, "b": 11.564, "c": 4.222}, "sites": [["V", "4e", 0.25, 0.1018, 0.1118], ["O", "2a", 0.25, 0.25, 1.0064], ["O", "4e", 0.25, 0.1032, 0.4852], ["O", "4e", 0.25, 0.5687, 0.9962]], "relaxed_in": "r²SCAN+rVV10", "starting_structure": "a measured one from the Crystallography Open Database"}, "values": {"host_band_gap_eV": 3.26, "stable_charges": [1, 0], "transition_levels": [{"charges": "+1/0", "above_valence_band_eV": 2.66, "below_conduction_band_eV": 0.61}]}, "ground_state": {"method": "r²SCAN+rVV10", "program": "our DFT code", "energy_above_hull_meV_per_atom": 13, "magnetic_order": "none"}, "notes_on_the_results": {"notes": ["VASP then ran HSE06 on two of the defect's structures and on the perfect cell, with the atoms held. Those are the states that were stable in r²SCAN or might become so, and the hybrid hasn't tested any other charge. The valence-band top is the perfect cell's highest level, moved by r²SCAN's step from its k-point to the true top, and the gap of 3.3 eV is HSE06's by our DFT code.", "As the Fermi level rises through the gap, the defect's charge goes from +1 to 0. (+1/0) lies 2.66 eV above the valence-band top and 0.61 eV below the conduction-band bottom. No negative state was found to be stable in the gap.", "Counting from the valence-band top, the study from r²SCAN+rVV10's energies, in the same gap, has (+1/0) at 2.46 eV.", "At a charge of +1, it has 1 O at 0.98 Å. At a charge of 0, with one unpaired electron and 65% of the atoms' spin on two V, it has 1 O at 0.98 Å.", "At a charge of 0, HSE06 leaves a force of 0.8 eV/Å, net of any in the perfect cell, on an atom, so that state might gain up to some tenths of an eV by relaxing.", "The remaining notes are on the crystal's structure and ground state.", "The crystal lies 13 meV per atom above another structure of this formula, one from our own calculations in space group P4/n."]}, "run_times": {"this_property": ["Our DFT code, r²SCAN single point, 2 runs (14 atoms): 7 s (48 k-points) and 10 s (224 k-points) on 4 vCPUs.", "Our DFT code, r²SCAN single point with band energies (14 atoms, 48 k-points, bands at 97 k-points): 6 s on 16 vCPUs (AMD EPYC).", "Our DFT code, r²SCAN single point with band energies, 3 runs (14 atoms): from 6 s (48 k-points, bands at 8 k-points) to 9 s (48 k-points, bands at 31 k-points) on 4 vCPUs (Intel Xeon), summing to 23 s.", "Our DFT code, HSE06 single point with band energies (14 atoms, 64 k-points, bands at 3 k-points): 33 s on 16 vCPUs (AMD EPYC).", "Our DFT code, r²SCAN DFPT Γ-point phonons, permittivity and Born charges with their ground state (14 atoms, 100 k-points, further k-points of its own for the field's response): 23 s on 16 vCPUs (AMD EPYC).", "pydefect, finite-size charge corrections, 12 runs: 3 to 4 s each on 4 vCPUs (AMD EPYC), summing to 38 s.", "Its runs, timed or not, include those on the perfect crystal, and the semilocal search for the defect's structures."]}}